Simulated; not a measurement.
{"material": "amorphous Tm₀.₉Hf₀.₁O₁.₅₅ on 4H-SiC", "family": "amorphous insulators on GaN and silicon carbide", "design": {"channel": "4H-SiC", "host": "Tm", "guest": "Hf", "share": 0.1, "nitrogen": 0}, "what": "one cell of amorphous Tm₀.₉Hf₀.₁O₁.₅₅", "formula": "Hf4Tm36O62", "method": "Quenched from the melt with the learned potential PET-MAD, which also gave the vibrations, and relaxed with its cell in r²SCAN (our DFT code). The gap with vibrations is from one snapshot, so its difference from the gap at rest is noisy. A gap is at Γ. It passes over one filled level for every 20 anions, and up to as many empty ones that are spread over fewer than ten atoms. The optical permittivity is from r²SCAN in VASP.", "check_against_measurements": {"summary": "Barriers for holes were compared with 18 photoemission values from three groups, mostly of simple oxides on GaN. A change of insulator within one group's values was 0.63 eV off, against 1.03 eV for predicting no change, but among the metal oxides alone it was hardly better than predicting no change. Barriers for electrons failed the same check (1.6 eV off, no better than no change), and oxynitrides, the interface's own dipole and the other properties are unchecked.", "properties": {"barrier for holes": {"bar": "missed, with an error in a change of 0.63 eV, where 0.5 was allowed and predicting no change gives 1.03", "least_change_taken_as_resolved": "0.65 eV"}}, "failed": {"barrier for electrons": "an error in a change of 1.63 eV, against a bar of 0.50 and 1.60 for predicting no change"}}, "known_limit": "Against 12 measured cases on GaN and SiC, ten of this method's conduction edges were within about 0.8 eV, as often high as low. MgO's was about 3 eV too low, and that of an oxide of Al and Ti 1.5 eV too high. So a change in the barrier for electrons between insulators was no better than predicting none. Where our DFT code holds a lanthanide's 4f shell in the core, it uses pslibrary's PAW files with an added f projector. That projector was set by agreement with VASP, so a repeat in VASP isn't wholly independent.", "caveats": ["The learned potential treated Tm as Lu. DFT has Tm with its 4f shell in the core, so the edges leave out any 4f levels.", "By our own rule, a cell is partly crystallised if its cations' strongest Bragg peak is over half a perfect crystal's. Glassy ones have 0.15 to 0.4 of it, and some lie between.", "The hybrid's gaps of these glasses can miss those of real films by about 2 eV either way. Silica's is 9.9 eV against a measured 8.9 (Afanas'ev and Stesmans, 2000), and MgO's barriers on GaN are 2.3 eV for holes and 0.1 for electrons, against a measured 1.2 and 2.8 (Supardan and colleagues, 2019)."], "quench_ps": 15.0, "partly_crystallised": false, "density_g_cm3": 9.061, "optical_permittivity_zz": 3.85, "gap_ev": {"r2scan": 4.063, "hse06": 5.077, "dielectric_dependent_pbe0": 5.902, "dielectric_dependent_pbe0_with_vibrations": 5.715}, "cations": {"Hf": {"anions_around": 6.25, "median_bond_angstrom": 2.113}, "Tm": {"anions_around": 6.222, "median_bond_angstrom": 2.237}}, "largest_force_left_ev_angstrom": 0.008, "structure_from_learned_potential": {"lattice_angstrom": [[11.231, 0.0, 0.0], [0.0, 11.231, 0.0], [0.0, 0.0, 11.231]], "sites_fractional": [["O", 0.5271, 0.952, 0.6748], ["Tm", 0.3831, 0.1218, 0.0555], ["Tm", 0.5804, 0.233, 0.4728], ["O", 0.6117, 0.0378, 0.4485], ["Tm", 0.3014, 0.7507, 0.3255], ["O", 0.4993, 0.4025, 0.8065], ["O", 0.7213, 0.4282, 0.0868], ["Tm", 0.6746, 0.5528, 0.9434], ["O", 0.0276, 0.5187, 0.9973], ["O", 0.0019, 0.5792, 0.2309], ["Tm", 0.4579, 0.0004, 0.3317], ["O", 0.7348, 0.4006, 0.8307], ["O", 0.4042, 0.7712, 0.7913], ["O", 0.2721, 0.9458, 0.7282], ["Tm", 0.3469, 0.2943, 0.8165], ["Tm", 0.4744, 0.7759, 0.5911], ["O", 0.258, 0.6889, 0.9506], ["O", 0.0364, 0.7929, 0.0241], ["Tm", 0.0051, 0.9226, 0.1617], ["O", 0.9468, 0.3515, 0.2928], ["O", 0.3978, 0.151, 0.4506], ["Tm", 0.6263, 0.2817, 0.1689], ["O", 0.4757, 0.3845, 0.2479], ["Tm", 0.3731, 0.4559, 0.0926], ["O", 0.1594, 0.3229, 0.4506], ["O", 0.0205, 0.4038, 0.7303], ["O", 0.2028, 0.3856, 0.208], ["O", 0.8043, 0.8959, 0.7335], ["O", 0.2834, 0.1409, 0.2159], ["O", 0.7117, 0.1683, 0.037], ["Tm", 0.2804, 0.0415, 0.5668], ["Tm", 0.6192, 0.4703, 0.6751], ["Tm", 0.3932, 0.5816, 0.8338], ["O", 0.8389, 0.9518, 0.0423], ["O", 0.9254, 0.6749, 0.7831], ["O", 0.9782, 0.5347, 0.463], ["O", 0.2426, 0.1759, 0.7078], ["Tm", 0.8101, 0.443, 0.4354], ["O", 0.4631, 0.1316, 0.8548], ["Tm", 0.095, 0.3751, 0.9059], ["Tm", 0.6183, 0.2523, 0.8817], ["O", 0.7191, 0.5697, 0.3157], ["O", 0.882, 0.8203, 0.2948], ["O", 0.6263, 0.4231, 0.4897], ["O", 0.4229, 0.6571, 0.4398], ["Tm", 0.8495, 0.2981, 0.7196], ["Hf", 0.4364, 0.9485, 0.8276], ["O", 0.5329, 0.1023, 0.1859], ["Tm", 0.7586, 0.7133, 0.2022], ["Tm", 0.3216, 0.2868, 0.3397], ["Tm", 0.8877, 0.126, 0.9611], ["O", 0.9272, 0.2861, 0.5452], ["Tm", 0.4015, 0.7727, 0.0493], ["Tm", 0.7363, 0.899, 0.412], ["O", 0.1912, 0.5948, 0.4151], ["Tm", 0.9003, 0.1722, 0.3957], ["O", 0.998, 0.0908, 0.2596], ["O", 0.8043, 0.5211, 0.6154], ["Tm", 0.693, 0.0394, 0.6598], ["Tm", 0.774, 0.7136, 0.6659], ["O", 0.3972, 0.4112, 0.4633], ["O", 0.6393, 0.6364, 0.7731], ["O", 0.1279, 0.8012, 0.26], ["O", 0.6506, 0.8647, 0.2427], ["Tm", 0.1939, 0.7845, 0.8036], ["Tm", 0.1277, 0.6501, 0.0913], ["O", 0.3045, 0.9603, 0.9615], ["O", 0.9742, 0.2865, 0.0348], ["Hf", 0.3024, 0.5293, 0.5534], ["O", 0.0601, 0.0553, 0.0275], ["Tm", 0.5321, 0.5237, 0.3676], ["Tm", 0.0127, 0.7125, 0.382], ["Tm", 0.1585, 0.0625, 0.859], ["Hf", 0.109, 0.2692, 0.6229], ["Tm", 0.0083, 0.5764, 0.653], ["Tm", 0.9052, 0.4414, 0.1204], ["O", 0.48, 0.2947, 0.0279], ["O", 0.5396, 0.9022, 0.9718], ["O", 0.7781, 0.6891, 0.0204], ["O", 0.6523, 0.2379, 0.6438], ["Tm", 0.969, 0.9464, 0.6322], ["O", 0.7273, 0.2542, 0.3458], ["O", 0.8372, 0.0297, 0.5175], ["Tm", 0.6566, 0.9844, 0.0913], ["O", 0.9528, 0.7761, 0.5517], ["O", 0.0943, 0.0858, 0.5525], ["O", 0.7706, 0.1407, 0.8084], ["O", 0.3945, 0.8677, 0.2103], ["Hf", 0.0896, 0.4522, 0.3414], ["O", 0.2788, 0.4456, 0.921], ["O", 0.2461, 0.3978, 0.6666], ["O", 0.2291, 0.2185, 0.965], ["O", 0.1941, 0.6438, 0.6753], ["Tm", 0.8926, 0.8115, 0.9082], ["O", 0.356, 0.8909, 0.4676], ["O", 0.6552, 0.7772, 0.527], ["Tm", 0.1106, 0.196, 0.1465], ["O", 0.4928, 0.5934, 0.002], ["O", 0.0116, 0.1904, 0.7947], ["O", 0.3177, 0.6287, 0.1744], ["O", 0.4455, 0.5802, 0.6476], ["O", 0.0454, 0.9118, 0.8037]]}, "structure_after_r2scan": {"lattice_angstrom": [[11.308, -0.036, -0.068], [-0.036, 11.147, 0.078], [-0.068, 0.078, 11.323]], "sites_fractional": [["O", 0.5258, 0.9567, 0.6748], ["Tm", 0.3864, 0.116, 0.0553], ["Tm", 0.5815, 0.2336, 0.4709], ["O", 0.6044, 0.0366, 0.438], ["Tm", 0.3016, 0.754, 0.3253], ["O", 0.4993, 0.4021, 0.8074], ["O", 0.7216, 0.4294, 0.0894], ["Tm", 0.6715, 0.5502, 0.942], ["O", 0.0329, 0.5155, 0.0017], ["O", 0.9946, 0.5818, 0.2306], ["Tm", 0.4434, 0.0122, 0.3283], ["O", 0.7334, 0.3979, 0.8322], ["O", 0.404, 0.7724, 0.7903], ["O", 0.2719, 0.9494, 0.7274], ["Tm", 0.3459, 0.2941, 0.818], ["Tm", 0.4738, 0.7799, 0.5922], ["O", 0.2588, 0.688, 0.9525], ["O", 0.0354, 0.7903, 0.0276], ["Tm", 0.0045, 0.9214, 0.1628], ["O", 0.9466, 0.35, 0.2944], ["O", 0.3944, 0.1566, 0.4546], ["Tm", 0.6281, 0.2797, 0.1706], ["O", 0.4772, 0.3813, 0.2498], ["Tm", 0.3766, 0.4546, 0.0916], ["O", 0.1569, 0.3223, 0.4504], ["O", 0.0235, 0.4049, 0.7303], ["O", 0.1998, 0.3884, 0.2098], ["O", 0.8069, 0.894, 0.7328], ["O", 0.2937, 0.1407, 0.219], ["O", 0.7151, 0.1685, 0.0386], ["Tm", 0.2747, 0.0456, 0.5664], ["Tm", 0.6164, 0.4673, 0.6729], ["Tm", 0.3924, 0.5816, 0.8321], ["O", 0.8403, 0.9488, 0.0421], ["O", 0.9273, 0.673, 0.7823], ["O", 0.9784, 0.5329, 0.4628], ["O", 0.2353, 0.1779, 0.7099], ["Tm", 0.8076, 0.4406, 0.4357], ["O", 0.4595, 0.1333, 0.854], ["Tm", 0.0959, 0.3733, 0.908], ["Tm", 0.6187, 0.2487, 0.8832], ["O", 0.7181, 0.5711, 0.318], ["O", 0.8826, 0.8245, 0.2967], ["O", 0.6225, 0.4264, 0.4867], ["O", 0.4236, 0.6632, 0.4418], ["Tm", 0.8493, 0.3012, 0.7198], ["Hf", 0.4354, 0.9503, 0.8253], ["O", 0.538, 0.0985, 0.1833], ["Tm", 0.7704, 0.7063, 0.1982], ["Tm", 0.3197, 0.2935, 0.3418], ["Tm", 0.8884, 0.1257, 0.9609], ["O", 0.9276, 0.2858, 0.5475], ["Tm", 0.4019, 0.7745, 0.0498], ["Tm", 0.7278, 0.8976, 0.4053], ["O", 0.1899, 0.5979, 0.4125], ["Tm", 0.9095, 0.1701, 0.3995], ["O", 0.007, 0.0894, 0.2632], ["O", 0.8044, 0.5149, 0.6173], ["Tm", 0.6949, 0.0372, 0.6586], ["Tm", 0.7742, 0.7099, 0.6658], ["O", 0.3938, 0.4194, 0.4599], ["O", 0.6394, 0.6342, 0.7703], ["O", 0.1277, 0.7985, 0.2584], ["O", 0.6532, 0.8495, 0.2333], ["Tm", 0.1959, 0.7854, 0.8045], ["Tm", 0.1308, 0.6491, 0.0948], ["O", 0.3043, 0.9561, 0.9577], ["O", 0.9773, 0.284, 0.0382], ["Hf", 0.3027, 0.5347, 0.5525], ["O", 0.0612, 0.0541, 0.0298], ["Tm", 0.5295, 0.5294, 0.3639], ["Tm", 0.0126, 0.7126, 0.3827], ["Tm", 0.1566, 0.0624, 0.8608], ["Hf", 0.1076, 0.2747, 0.6226], ["Tm", 0.0105, 0.58, 0.6511], ["Tm", 0.9064, 0.4384, 0.1199], ["O", 0.4831, 0.2926, 0.0295], ["O", 0.5365, 0.9067, 0.9718], ["O", 0.7805, 0.6843, 0.0149], ["O", 0.6555, 0.2398, 0.6401], ["Tm", 0.9675, 0.9431, 0.631], ["O", 0.7306, 0.2557, 0.35], ["O", 0.8328, 0.0255, 0.5149], ["Tm", 0.6585, 0.9798, 0.0913], ["O", 0.9555, 0.7706, 0.5544], ["O", 0.0874, 0.0874, 0.5514], ["O", 0.7676, 0.1388, 0.8088], ["O", 0.3897, 0.8748, 0.2071], ["Hf", 0.0869, 0.4524, 0.3419], ["O", 0.2799, 0.4441, 0.9216], ["O", 0.247, 0.4009, 0.6639], ["O", 0.2314, 0.2161, 0.9687], ["O", 0.1966, 0.6467, 0.6744], ["Tm", 0.895, 0.8084, 0.9073], ["O", 0.3491, 0.8957, 0.4666], ["O", 0.654, 0.7822, 0.5316], ["Tm", 0.1161, 0.1935, 0.1471], ["O", 0.4917, 0.5918, 0.0006], ["O", 0.0074, 0.1914, 0.8024], ["O", 0.3262, 0.6294, 0.1773], ["O", 0.4451, 0.5819, 0.6477], ["O", 0.0458, 0.9111, 0.8037]]}, "run_times": ["r²SCAN and HSE06 on the channel's crystal in our DFT code (8 atoms): 8 s on 16 vCPUs (Intel Xeon).", "melt, quench and vibrations of the glass with PET-MAD, 6 runs (102 atoms): 2,178 to 2,396 s each on 4 vCPUs (AMD EPYC).", "r²SCAN relaxation of the glass in our DFT code, 6 runs (102 atoms): 205 to 801 s each on 16 vCPUs (Intel Xeon).", "levels of the glass in our DFT code, once with HSE06 and twice with dielectric-dependent PBE0, 6 runs (102 atoms): 375 to 832 s each on 16 vCPUs (Intel Xeon).", "melt and quench of the insulator on the channel with PET-MAD, 10 runs (272 atoms): 679 to 2,833 s each on 16 vCPUs (AMD EPYC, Intel Xeon).", "r²SCAN relaxation of the stack in our DFT code, 10 runs (368 atoms): 274 to 863 s each on 16 vCPUs (Intel Xeon)."]}